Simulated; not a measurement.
{"formula": "Pb2Br3Cl", "space_group": "C2/m", "property": "orbital make-up of the electronic states", "method": {"name": "r²SCAN+rVV10, with Löwdin's projections of the states", "program": "our DFT code", "known_error": "In our tests on 61 crystals, our DFT code and VASP agreed within 0.05 eV on a centre and 1 point on a share nine times in ten, but another choice of orbitals often changes a share by 10 to 60% of itself, and typically moves a centre by 0.1 eV, or by 0.3 for an early metal's d and 0.7 for a metal's p."}, "notes": ["Our DFT code projects the states on free atoms' orbitals, made orthogonal by Löwdin's method, and our own script averages over energy, so counts and shares are approximate.", "A shell's centre is the mean energy of the middle 80% of its filled states, over all its element's atoms, and its marks are the means around their 10% and 90% points. Its count includes its share of the bonds, so a formally empty shell has one too.", "Energies are from the valence-band top, and states are counted down to −17 eV. A shell may have gaps between its marks, so its centre is a mean and needn't be a level. Weight in a distant band can pull a mark far out, and the centre too.", "The shares of the highest filled and the lowest empty state are means over any states that are degenerate with them. Those within 0.3 eV can differ, since a flatter band nearby can outweigh that state.", "The rest of the states lies in shells that aren't named, such as most elements' outer s, or in no orbital, as between the atoms.", "These states are calculated without spin–orbit coupling, which would split Br 4p and Pb 6p.", "The remaining notes are on the crystal's structure and ground state.", "Without spin–orbit coupling, the gap in r²SCAN+rVV10 of a halide of Tl or Pb is typically about 10% too narrow.", "With spin–orbit coupling a gap in r²SCAN+rVV10 is usually too narrow, so it needn't be nearer the real one than the gap without."], "values": {"filled_shells": {"Pb 6s": {"electrons_per_atom": 2.0, "centre_eV": -6.08, "lower_mark_eV": -7.3, "upper_mark_eV": -0.4}, "Pb 6p": {"electrons_per_atom": 1.3, "centre_eV": null, "lower_mark_eV": null, "upper_mark_eV": -1.3}, "Br 4p": {"electrons_per_atom": 5.4, "centre_eV": -1.26, "lower_mark_eV": -3.0, "upper_mark_eV": -0.3}, "Cl 3p": {"electrons_per_atom": 5.5, "centre_eV": -2.03, "lower_mark_eV": -3.7, "upper_mark_eV": -0.6}}, "shares_within_0.3_eV_of_the_valence_band_top_percent": {"Br 4p": 71, "Pb 6s": 16, "Cl 3p": 11, "Pb 6p": 1, "the rest": 1}, "shares_within_0.3_eV_of_the_conduction_band_bottom_percent": {"Pb 6p": 80, "Br 4p": 5, "Cl 3p": 1, "the rest": 12}, "shares_of_the_highest_filled_state_percent": {"Br 4p": 71, "Pb 6s": 17, "Cl 3p": 11, "the rest": 1}, "shares_of_the_lowest_empty_state_percent": {"Pb 6p": 81, "Br 4p": 4, "Cl 3p": 1, "Pb 6s": 1, "the rest": 13}}, "structure": {"cell": {"a": 17.175, "b": 4.468, "c": 11.674, "beta": 116.66}, "sites": [["Pb", "4i", 0.117, 0, 0.4244], ["Pb", "4i", 0.3613, 0, 0.1616], ["Br", "4i", 0.1559, 0, 0.0203], ["Br", "4i", 0.2768, 0, 0.3835], ["Br", "4i", 0.4464, 0, 0.7746], ["Cl", "4i", 0.0738, 0, 0.6553]], "relaxed_in": "r²SCAN+rVV10", "starting_structure": "a calculated one from the Open Quantum Materials Database"}, "ground_state": {"method": "r²SCAN+rVV10", "program": "our DFT code", "energy_above_hull_meV_per_atom": 38, "magnetic_order": "none"}, "notes_on_the_results": {"notes": ["Part of Pb 6p lies far down, among the s bands, which pull its lower mark down to −13.8 eV, and can pull its centre too, which comes out at −3.66 eV, so neither is given as a value."]}, "run_times": {"this_property": ["Our DFT code, r²SCAN+rVV10 single point with density of states (12 atoms, 6×6×6 k-mesh, 13×13×13 k-mesh for the density of states): 59 s on 16 vCPUs (AMD EPYC)."]}}